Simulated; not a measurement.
{"formula": "Pr5C2Br8", "space_group": "P-1", "property": "Bader charges", "method": {"name": "r²SCAN+rVV10, with Bader's analysis of the density", "program": "our DFT code", "known_error": "In our tests on ten compounds of lanthanides with 4f in the core, our DFT code's charge on the lanthanide was 0.03 to 0.08 e higher than VASP's, and no other element's differed by more."}, "notes": ["Sites are numbered by element in the order of the structure's list, and are given only where an element's atoms differ by 0.05 e or more.", "A Bader charge is not an oxidation state: in a salt it's usually smaller, and in an alloy it also counts how the atoms share the space.", "Our own script averages the atoms' charges, and gives any maximum of the density on a bond between two like atoms of a non-metal or metalloid to those atoms.", "The remaining notes are on the crystal's structure and ground state.", "Pr is calculated as trivalent, with its 4f electrons held in the core, so their moment and levels are left out. Its PAW file is pslibrary's, regenerated with an added f projector that was set by agreement with VASP."], "caution": "The crystal's structure or ground state is in some doubt; see the notes after the results.", "structure": {"cell": {"a": 9.139, "b": 12.229, "c": 16.758, "alpha": 100.19, "beta": 89.89, "gamma": 95.75}, "sites": [["Pr", "2i", 0.0528, 0.242, 0.2546], ["Pr", "2i", 0.0851, 0.9333, 0.115], ["Pr", "2i", 0.1199, 0.1489, 0.4671], ["Pr", "2i", 0.1626, 0.014, 0.6987], ["Pr", "2i", 0.182, 0.8693, 0.3232], ["Pr", "2i", 0.2431, 0.498, 0.1967], ["Pr", "2i", 0.3255, 0.2309, 0.0544], ["Pr", "2i", 0.3368, 0.435, 0.4095], ["Pr", "2i", 0.3737, 0.1299, 0.2736], ["Pr", "2i", 0.41, 0.6124, 0.7767], ["C", "2i", 0.1011, 0.0233, 0.2486], ["C", "2i", 0.1082, 0.0723, 0.3307], ["C", "2i", 0.3201, 0.2968, 0.1933], ["C", "2i", 0.3245, 0.3466, 0.2756], ["Br", "2i", 0.007, 0.8522, 0.9291], ["Br", "2i", 0.0176, 0.3582, 0.4322], ["Br", "2i", 0.0729, 0.5486, 0.7822], ["Br", "2i", 0.1238, 0.2329, 0.6561], ["Br", "2i", 0.1613, 0.7259, 0.1589], ["Br", "2i", 0.2048, 0.9311, 0.5129], ["Br", "2i", 0.2087, 0.429, 0.0192], ["Br", "2i", 0.2363, 0.1237, 0.8695], ["Br", "2i", 0.2487, 0.6433, 0.3678], ["Br", "2i", 0.2854, 0.8113, 0.7306], ["Br", "2i", 0.3435, 0.5005, 0.6007], ["Br", "2i", 0.3614, 0.7073, 0.9491], ["Br", "2i", 0.4004, 0.0084, 0.0955], ["Br", "2i", 0.4366, 0.2237, 0.4572], ["Br", "2i", 0.457, 0.3975, 0.815], ["Br", "2i", 0.4997, 0.9238, 0.3196]], "relaxed_in": "r²SCAN+rVV10", "starting_structure": "a calculated one from the Materials Project"}, "values": {"mean_charges_e": {"Pr": 1.75, "C": -1.42, "Br": -0.74}, "charges_of_unlike_sites_e": {"Pr1": 1.62, "Pr2": 1.84, "Pr3": 1.77, "Pr4": 1.72, "Pr5": 1.73, "Pr6": 1.8, "Pr7": 1.85, "Pr8": 1.8, "Pr9": 1.63, "Pr10": 1.79, "Br1": -0.78, "Br2": -0.73, "Br3": -0.74, "Br4": -0.73, "Br5": -0.73, "Br6": -0.77, "Br7": -0.7, "Br8": -0.74, "Br9": -0.75, "Br10": -0.78, "Br11": -0.75, "Br12": -0.71, "Br13": -0.75, "Br14": -0.74, "Br15": -0.7, "Br16": -0.75}, "mean_basin_volumes_Å3": {"Pr": 21.2, "C": 15.6, "Br": 39.3}}, "ground_state": {"method": "r²SCAN+rVV10", "program": "our DFT code", "energy_above_hull_meV_per_atom": 0, "magnetic_order_without_4f_moments": "none"}, "notes_on_the_results": {"notes": ["The remaining notes are on the crystal's structure and ground state.", "In r²SCAN+rVV10, a gap as narrow as this crystal's is often half the real one, or less."]}, "run_times": {"this_property": ["Our DFT code, r²SCAN+rVV10 single point with Bader charges (60 atoms, 24 k-points): 2.0 min on 16 vCPUs (AMD EPYC)."]}}